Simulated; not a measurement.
{"material": "amorphous Hf₅₇Ti₂₄Al₁₁Si₈ oxide", "family": "amorphous high-κ oxides", "design": {"base": "Hf", "second": "Al", "second_percent": 11, "third": "Ti", "third_percent": 24, "fourth": "Si", "fourth_percent": 8, "nitrogen": 0}, "nominal_atomic_percent": {"Al": 3.74, "Hf": 19.35, "O": 66.04, "Si": 2.72, "Ti": 8.15}, "method": "The learned potential PET-MAD-S 1.6 cooled 6 melts of about 100 atoms (starting temperature 4000 to 4500 K) at 89 to 99 K/ps, with its pressure corrected to DFT's, to 45% of their starting temperature, and then to 300 K in a few ps. r²SCAN+rVV10 then relaxed each glass's atoms and volume at 0 K. Springs kept the hot anions from pairing. So fast a quench leaves more disorder than a real glass has, and the composition may really crystallise or unmix. VASP then calculated the cells in r²SCAN+rVV10 at one k-point, without spin. A cell counts as relaxed if no force is over 0.15 eV/Å. A learned potential proposes how the ions follow a strain or a field, and directions in which it slides are pinned. That can leave one cell's modulus a fifth too high. The moduli are Voigt's averages, an upper bound. Neighbours are counted within 1.32 times the cation's usual distance to its three nearest anions, and their means are over the cations. The mean bond length averages each kind of bond's median. The formation energy is from the elements' crystals and molecules, whose runs had their own cutoff and k-meshes, with no correction. The electrons' responses are plain r²SCAN's. The spectrum is of independent electrons on a finer mesh, with the empty bands raised by HSE06's shift. Tauc's line is fitted where α is 30,000 to 200,000 per cm, and no gap is given where it ends well below the cells' lowest transitions. The index is at 633 nm, from ε∞ in a finite field, with that spectrum's dispersion.", "check_against_measurements": {"summary": "Against measurements on dense films and bulk glasses of oxides and oxynitrides, this method's mean error, and its root-mean-square error in a change, were: density 1% low and 5% (45 cases); Young's modulus 18% low and 21% (29 cases); index 1% high and 3% (34 cases); dielectric constant κ 3% low and 37% (76 cases); Tauc gap 13% low and 23% (31 cases, and 1 with no value). Over amorphous materials of all sorts, they were 1% high and 2% for 50 bond lengths, and 1% high and 13% for 53 coordination numbers. No formation energy or thermal conductivity was compared.", "properties": {"density": {"bar": "met", "least_change_taken_as_resolved": "12%"}, "Young's modulus": {"bar": "missed, with an error in a change of 21% (23% among films), against a bar of 11% and 64% for predicting no change", "least_change_taken_as_resolved": "26%"}, "refractive index": {"bar": "missed, with an error in a change of 4.1% among films, against a bar of 3.5% and 19% for predicting no change", "least_change_taken_as_resolved": "7%"}, "dielectric constant κ": {"bar": "missed, with an error in a change of 37% (45% among films), against a bar of 15% and 90% for predicting no change", "least_change_taken_as_resolved": "57%"}, "Tauc gap": {"bar": "missed, with an error in a change of 23%, against a bar of 9% and 39% for predicting no change", "least_change_taken_as_resolved": "26%"}, "mean bond length": {"bar": "missed, with an error in a change of 2.7% among films, against a bar of 2% and 22% for predicting no change", "least_change_taken_as_resolved": "4%"}, "mean coordination number": {"bar": "missed, with an error in a change of 13% (15% among films), against a bar of 10% and 69% for predicting no change", "least_change_taken_as_resolved": "17%"}}}, "density_g_per_cm3": {"mean": 7.045, "standard_error": 0.062, "cells": 6}, "youngs_modulus_gpa": {"mean": 130.304, "standard_error": 7.016, "cells": 5}, "refractive_index": {"mean": 2.076, "standard_error": 0.013, "cells": 4}, "static_dielectric_constant": {"mean": 17.811, "standard_error": 0.905, "cells": 4}, "tauc_gap_ev": {"mean": 4.461, "standard_error": 0.06, "cells": 4}, "mean_coordination": {"mean": 5.868, "standard_error": 0.035, "cells": 6}, "mean_bond_length_angstrom": {"mean": 2.02, "standard_error": 0.003, "cells": 6}, "formation_energy_ev_per_atom": {"mean": -3.499, "standard_error": 0.006, "cells": 6}, "reuss_lower_bound_on_youngs_modulus_gpa": 111.138, "neighbours": {"Al": {"O": {"number": 4.727, "median_distance_angstrom": 1.825}}, "Hf": {"O": {"number": 6.517, "median_distance_angstrom": 2.112}}, "O": {"Al": {"number": 0.262, "median_distance_angstrom": 1.825}, "Hf": {"number": 1.904, "median_distance_angstrom": 2.112}, "Si": {"number": 0.176, "median_distance_angstrom": 1.64}, "Ti": {"number": 0.673, "median_distance_angstrom": 1.935}}, "Si": {"O": {"number": 4.118, "median_distance_angstrom": 1.64}}, "Ti": {"O": {"number": 5.449, "median_distance_angstrom": 1.935}}}, "spectrum": {"note": "Near and below the gap it includes the defect states that so fast a quench leaves.", "photon_energy_ev": [3.5, 4.0, 4.5, 5.0, 5.5, 6.0, 6.5, 7.0, 7.5], "epsilon_2": [0.0, 0.001, 0.041, 0.408, 1.335, 2.215, 2.474, 3.025, 3.753]}, "notes_on_the_results": {"remarks": ["Cell 4 gave no elastic constants. They came out unstable, which this method's noise can cause.", "HSE06's highest filled and lowest empty levels at Γ, which may be a defect's, lie 4.05, 4.59, 4.34, 4.31 eV apart in the cells. It puts the six levels on each side of the gap 1.26 eV further apart, on average, than r²SCAN does.", "Tauc's line is fitted to the cells' mean r²SCAN spectrum of independent electrons, raised by that much, where α is 30,000 to 200,000 cm⁻¹. α first reaches 10,000 cm⁻¹ at 4.65 eV and 100,000 cm⁻¹ at 5.30 eV.", "The cells' own indices are 2.102, 2.085, 2.039, 2.077, and those cells' mean density is 7.075 g/cm³."]}, "run_times": ["melt and quench on the learned potential PET-MAD-S 1.6 (with VASP's single points, to correct its pressure), 6 runs (100 to 101 atoms): 5,881 to 10,526 s each on 4 vCPUs (AMD EPYC).", "r²SCAN+rVV10 relaxation in VASP, 6 runs (100 to 101 atoms): 531 to 2,384 s each on 16 vCPUs (AMD EPYC).", "r²SCAN response to a field in VASP, 4 runs (100 atoms): 1,229 to 2,133 s each on 16 vCPUs (AMD EPYC, Intel Xeon).", "r²SCAN+rVV10 force constants in VASP, 4 runs (100 atoms): 871 to 1,714 s each on 16 vCPUs (AMD EPYC, Intel Xeon).", "r²SCAN+rVV10 elastic constants in VASP, 5 runs (100 to 101 atoms): 1,457 to 6,077 s each on 16 vCPUs (AMD EPYC, Intel Xeon).", "HSE06 levels in VASP, 4 runs (100 atoms): 189 to 245 s each on 16 vCPUs (AMD EPYC).", "r²SCAN optical spectrum in VASP, 4 runs (100 atoms): 606 to 1,026 s each on 16 vCPUs (AMD EPYC).", "r²SCAN+rVV10 elastic constants in VASP, with no result: 1,187 s on 16 vCPUs (Intel Xeon)."]}